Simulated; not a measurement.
{"formula": "Pb2Pt3O8", "space_group": "C2/m", "property": "band gap", "method": {"name": "HSE06, without phonons or spin–orbit coupling, but for the values that name the coupling", "program": "dft", "known_error": "We have no test on such crystals, and in our tests on nine compounds of Pd, Pt or Ir without moments, none an oxide, fluoride or chloride, HSE06 missed the measured gap by 0.3 eV on average, either way."}, "notes": ["HSE06's band edges were sought on its k-mesh, at points where the ground state's bands lie at or near their edges, and where its own levels pointed to a narrower gap. So a place that symmetry doesn't fix is usually taken from those bands, and is only rough.", "The change that spin–orbit coupling makes to the gap is from HSE06 made self-consistent with it.", "Coordinates of k are in the reciprocal axes of the conventional cell."], "values": {"band_gap_eV": 2.05, "gap_type": "indirect", "valence_top_at": "zone-boundary point k = (1, 0, −0.5)", "conduction_bottom_at": "near k = (0.13, 0.3, 0.34)", "least_direct_gap_eV": 2.42, "least_direct_gap_at": "zone-boundary point k = (1, 0, −0.5)", "band_gap_with_spin_orbit_eV": 2.09, "least_direct_gap_with_spin_orbit_eV": 2.49}, "structure": {"cell": {"a": 12.018, "b": 6.216, "c": 5.368, "beta": 110.53}, "sites": [["Pb", "4i", 0.2983, 0, 0.8424], ["Pt", "2a", 0, 0, 0], ["Pt", "4h", 0, 0.2513, 0.5], ["O", "4i", 0.0877, 0, 0.4011], ["O", "4i", 0.4063, 0, 0.5577], ["O", "8j", 0.0951, 0.227, 0.8922]], "relaxed_in": "r²SCAN+rVV10", "starting_structure": "a calculated one from the Open Quantum Materials Database"}, "ground_state": {"method": "r²SCAN+rVV10", "program": "dft", "energy_above_hull_meV_per_atom": 59, "band_gap_eV": 1.04, "band_gap_with_spin_orbit_eV": 1.08, "magnetic_order": "none"}, "run_times": {"this_property": ["HSE06 single point with band energies, 2 runs (13 atoms): 21 s (24 k-points, bands at 3 k-points) and 50 s (96 k-points, bands at 5 k-points) on 16 vCPUs (Intel Xeon).", "HSE06+SOC single point with band energies (13 atoms, 24 k-points, bands at 3 k-points): 1.9 min on 16 vCPUs (Intel Xeon).", "Together these used 50 vCPU-minutes."]}}